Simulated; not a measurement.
{"formula": "Ba3Al2P4", "space_group": "C2/c", "property": "relaxed structure and formation energy", "method": {"name": "r²SCAN+rVV10", "program": "dft", "known_error": "On compounds with a large volume per atom in our tests, it missed measured formation enthalpies by 0.06 eV per atom and volumes by 1.7% on average. Its competing phases and elements may have used any of our builds. Put on one zero, their energies agreed within 0.13 meV per atom in nine of ten, but about one magnetic run in fifty ended in another state."}, "notes": ["A learned potential took the relaxation's first steps, and DFT finished it. No distortion of lower symmetry was looked for, except any that an order of spins or orbitals brings, so the crystal may be unstable against one.", "The hull is built from a list of measured and predicted phases of these elements, in the same method. Most of those were relaxed by a learned potential and then loosely by DFT, which in a few left the potential's cell as it was.", "A label such as Ba1 counts that element's sites, in the structure's order.", "The formation energy is relative to bcc Ba, fcc Al and black P (measured enthalpies usually start from red P or else from white P, which lies higher).", "The gap in r²SCAN+rVV10 is typically 20 to 30% too narrow, by our tests."], "values": {"formation_energy_eV_per_atom": -1.18, "energy_above_hull_meV_per_atom": 12, "cohesive_energy_eV_per_atom": 4.33, "band_gap_eV": 1.38, "gap_is_direct": true, "least_direct_gap_eV": 1.38, "density_g_per_cm3": 3.94, "volume_Å3_per_atom": 27.6, "magnetic_order": "none", "dimensions_of_bonding": 3, "is_polar": false, "nearest_neighbours_Å": {"Al–P": 2.4, "Ba–P": 3.16}, "neighbours": {"Ba1": "6 P (2 at 3.16, 2 at 3.23 and 2 at 3.26 Å) [BaP₆ octahedron, angles 73 to 111°]", "Ba2": "6 P at 3.17 to 3.84 Å and 2 Al at 3.48 and 3.72 Å [1 more P at 4.02 Å]", "Al": "4 P (1 at 2.40, 1 at 2.41 and 2 at 2.42 Å) [AlP₄ tetrahedron, angles 102 to 116°]", "P1": "2 Al at 2.42 Å (78° apart) and 5 Ba at 3.26 to 3.84 Å", "P2": "2 Al at 2.40 and 2.41 Å (129° apart) and 4 Ba at 3.16 to 3.23 Å"}, "shortest_distances_of_other_pairs_Å": {"Al–Al": 3.03, "Ba–Ba": 3.93}, "lowest_mixture_of_other_formulas": [{"formula": "Ba3Al3P5", "space_group": "R-3c", "share_of_atoms": 0.611, "formation_energy_eV_per_atom": -1.121, "structure_is_from": "the Materials Project"}, {"formula": "Ba3AlP3", "space_group": "Cmce", "share_of_atoms": 0.389, "formation_energy_eV_per_atom": -1.251, "structure_is_from": "the Materials Project"}], "energy_above_that_mixture_meV_per_atom": -9}, "measured": ["Measured on Ba3Al2P4 (orthorhombic): density 4.042 g/cm³ (200 K, calculated from X-ray cell).", "Measured on Ba3Al2P4 (orthorhombic): density 4.042 g/cm³ (200 K, X-ray density)."], "structure": {"cell": {"a": 13.599, "b": 10.476, "c": 6.998, "beta": 94.86}, "sites": [["Ba", "4e", 0, 0.1005, 0.25], ["Ba", "8f", 0.1282, 0.3703, 0.571], ["Al", "8f", 0.2061, 0.1228, 0.9338], ["P", "8f", 0.1222, 0.3141, 0.0275], ["P", "8f", 0.1689, 0.07, 0.6012]], "relaxed_in": "r²SCAN+rVV10", "before_relaxation": {"source": "a calculated one from the Open Quantum Materials Database", "space_group": "C2/c", "cell": {"a": 13.64, "b": 10.541, "c": 7.115, "beta": 95.16}, "sites": [["Ba", "4e", 0, 0.1009, 0.25], ["Ba", "8f", 0.1302, 0.3714, 0.5801], ["Al", "8f", 0.206, 0.1227, 0.9341], ["P", "8f", 0.122, 0.3133, 0.0263], ["P", "8f", 0.1694, 0.0696, 0.6028]]}}, "notes_on_the_results": {"notes": ["Through its 6 P, Ba1 shares faces with 2 Ba, edges with 2 Ba and 4 Al, and corners with 10 Ba (Ba–P–Ba 106 to 157°) and 4 Al. Through its 6 P, Ba2 shares a face with 1 Ba, edges with 6 Ba and 3 Al, and corners with 7 Ba (Ba–P–Ba 106 to 161°) and 6 Al. Through its 4 P, Al shares edges with 5 Ba and 1 Al, and corners with 8 Ba and 2 Al (Al–P–Al 129°).", "The crystal lies 12 meV per atom above another structure of this formula, one from the Materials Project in space group Pnma. That structure has a formation energy of −1.192 eV per atom and 27.0 Å³ per atom, and is listed with 36 atoms in its primitive cell. On its own mesh of k-points, that structure's gap is 1.6 eV in r²SCAN+rVV10. The Materials Project or the COD lists a sample in that space group.", "The relaxed crystal is itself among the listed phases, one built by analogy with a form of Ba₃In₂P₄.", "No moments survive from a start with parallel spins.", "The band gap is direct, at Γ."]}, "run_times": {"relaxation_and_ground_state": ["The learned potential PET-MAD, first guess at the structure, which DFT may not use (18 atoms): 15 s on 4 vCPUs (AMD EPYC).", "r²SCAN+rVV10 single point, 2 runs (18 atoms): 9 s (24 k-points, spin-polarised) and 13 s (90 k-points) on 16 vCPUs (AMD EPYC).", "r²SCAN+rVV10 relaxation (18 atoms, 24 k-points, 5 steps): 11 s on 16 vCPUs (AMD EPYC).", "r²SCAN+rVV10 single point with band energies (18 atoms, 24 k-points, bands at 64 k-points): 15 s on 16 vCPUs (AMD EPYC).", "r²SCAN+rVV10 single point with band energies (18 atoms, 24 k-points, bands at 5 k-points): 11 s on 4 vCPUs (AMD EPYC).", "Together these used 15 vCPU-minutes."]}}